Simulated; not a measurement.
{"formula": "Y4Mg3", "space_group": "P6/mmm", "property": "plasma frequency and Fermi velocity", "method": {"name": "r²SCAN", "program": "The DFT code and BoltzTraP2 26.3.1", "known_error": "In our tests on 28 metals, its plasma frequencies missed the measured ones by 13% in the median and were mostly too high, most of all in the magnets Fe and FeSn, at 1.7 and 2.6 times the measured."}, "notes": ["BoltzTraP2 interpolated the bands from 216 irreducible k-points. The sums over the Fermi surface are at 300 K, without spin–orbit coupling. The plasma frequency is Drude's, unscreened. All electrons are taken to have one mean free path λ, which isn't calculated. Correlations that make electrons heavier are left out."], "caution": "The crystal's structure or ground state is in some doubt; see the notes after the results.", "values": {"plasma_frequency_eV": 3.62, "rms_fermi_velocity_1e5_m_per_s": 3.08, "resistivity_times_mean_free_path_1e-16_ohm_m2": 12.5, "lowest_plasma_frequency_eV": 2.92, "highest_plasma_frequency_eV": 3.92, "resistivity_times_mean_free_path_along_best_axis_1e-16_ohm_m2": 11.3, "resistivity_times_mean_free_path_along_worst_axis_1e-16_ohm_m2": 15.9}, "structure": {"cell": {"a": 6.068, "c": 6.358}, "sites": [["Y", "2c", "1/3", "2/3", 0], ["Y", "2e", 0, 0, 0.2469], ["Mg", "3g", 0.5, 0, 0.5]], "relaxed_in": "r²SCAN", "starting_structure": "a calculated one from the Alexandria database"}, "ground_state": {"method": "r²SCAN", "program": "dft", "energy_above_hull_meV_per_atom": 100, "magnetic_order": "none"}, "notes_on_the_results": {"notes": ["The plasma frequency is 3.92 eV in the ab plane and 2.92 along c, with a root mean square of 3.62. On their own k-mesh, these sums have 1.52 states per eV and atom at the Fermi level.", "The resistivity times λ is 11.3 × 10⁻¹⁶ Ω m² in the ab plane and 15.9 along c, with a harmonic mean of 12.5.", "The remaining notes are on the crystal's structure and ground state.", "Another structure of this formula, one from Alexandria in space group I4/mmm, lies 52 meV per atom below the crystal."]}, "run_times": {"this_property": ["r²SCAN single point with band energies, 2 runs (7 atoms, 294 k-points): 6 s (bands at 50 k-points) and 7 s (bands at 96 k-points) on 4 vCPUs (AMD EPYC).", "r²SCAN single point with band energies, 3 runs (7 atoms, 294 k-points): from 3 s (bands at 216 k-points) to 5 s (bands at 320 k-points) on 16 vCPUs (AMD EPYC), summing to 13 s.", "BoltzTraP2, band interpolation and Boltzmann transport, 3 runs (7 atoms, 7 bands): from 4 s (50 irreducible k-points) to 5 s (96 irreducible k-points) on 4 vCPUs (AMD EPYC), summing to 13 s.", "Together these used 5.2 vCPU-minutes."]}}